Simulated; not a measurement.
{"formula": "CaCd2O3", "space_group": "P-3m1", "property": "spin–orbit splittings at the band edges", "method": {"name": "r²SCAN with spin–orbit coupling", "program": "dft", "known_error": "In our tests on 11 semiconductors with no atom heavier than tellurium, r²SCAN's split-off energies were typically 5% under the measured ones (in Carrier and Wei, arXiv:cond-mat/0403409), while its gaps are usually too narrow, and its spin splittings have had only one test against measurement (Sakano et al., arXiv:1205.3005)."}, "notes": ["The bands, and so the gap, were made self-consistent with spin–orbit coupling, with no atom moved.", "The crystal has an inversion, which with time reversal keeps every level twofold, so no band's spins are split.", "The remaining notes are on the crystal's structure and ground state.", "The gap of an oxide of Zn, Cd, In or tetravalent Sn in r²SCAN is often half the real one."], "caution": "The crystal's structure or ground state is in some doubt; see the notes after the results.", "structure": {"cell": {"a": 3.365, "c": 8.087}, "sites": [["Ca", "1a", 0, 0, 0], ["Cd", "2d", "1/3", "2/3", 0.334], ["O", "1b", 0, 0, 0.5], ["O", "2d", "1/3", "2/3", 0.8348]], "relaxed_in": "r²SCAN", "starting_structure": "a calculated one from the Open Quantum Materials Database"}, "values": {"r²SCAN_gap_without_the_coupling_eV": 1.49, "r²SCAN_gap_with_the_coupling_eV": 1.48, "valence_top_at": "Γ", "conduction_bottom_at": "Γ", "valence_spin_splitting_meV": 0, "valence_spin_splitting_coefficient_α_eV_Å": 0, "conduction_spin_splitting_meV": 0, "conduction_spin_splitting_coefficient_α_eV_Å": 0}, "ground_state": {"method": "r²SCAN", "program": "dft", "energy_above_hull_meV_per_atom": 5, "magnetic_order": "none"}, "notes_on_the_results": {"notes": ["Without the coupling, neither edge is a threefold level that lies clear of the other bands, so no split-off energy is given.", "The remaining notes are on the crystal's structure and ground state.", "The crystal lies 5 meV per atom above another structure of this formula, one from Alexandria in space group Immm."]}, "run_times": {"this_property": ["r²SCAN+SOC single point with band energies (6 atoms, 144 k-points, with a search for the band edges over many further k-points): 12 s on 16 vCPUs (Intel Xeon)."]}}